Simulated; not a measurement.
{"formula": "CBr3F", "space_group": "Pnma", "property": "relaxed structure and formation energy", "method": {"name": "r²SCAN+rVV10", "program": "dft", "known_error": "On crystals of molecules or chains in our tests, it missed measured formation enthalpies by 0.07 eV per atom and volumes by 3% on average. Its competing phases and elements may have used any of our builds. Put on one zero, their energies agreed within 0.13 meV per atom in nine of ten, but about one magnetic run in fifty ended in another state."}, "notes": ["The hull is built from a list of measured and predicted phases of these elements, in the same method. Most of those were relaxed by a learned potential and then loosely by DFT, which in a few left the potential's cell as it was.", "The cohesive energy is relative to free atoms, and not to free molecules.", "A label such as Br1 counts that element's sites, in the structure's order.", "Our list of phases has no other structure of this formula, so none was compared.", "In a crystal of molecules, the gap in r²SCAN+rVV10 was typically 35 to 45% narrower than by G₀W₀ in our tests."], "values": {"formation_energy_eV_per_atom": -0.311, "energy_above_hull_meV_per_atom": 198, "cohesive_energy_eV_per_atom": 2.92, "band_gap_eV": 3.58, "gap_is_direct": true, "least_direct_gap_eV": 3.58, "density_g_per_cm3": 3.56, "volume_Å3_per_atom": 25.25, "magnetic_order": "none", "dimensions_of_bonding": 0, "is_polar": false, "nearest_neighbours_Å": {"C–F": 1.34, "C–Br": 1.94}, "neighbours": {"C": "1 F at 1.34 Å and 3 Br at 1.94 Å", "Br1": "1 C at 1.94 Å", "Br2": "1 C at 1.94 Å", "F": "1 C at 1.34 Å"}, "lowest_mixture_of_other_formulas": [{"formula": "Br2", "share_of_atoms": 0.6}, {"formula": "CF4", "space_group": "C2/c", "share_of_atoms": 0.25, "formation_energy_eV_per_atom": -2.036, "structure_is_from": "the Materials Project"}, {"formula": "C", "share_of_atoms": 0.15}], "energy_above_that_mixture_meV_per_atom": 198}, "structure": {"cell": {"a": 8.381, "b": 9.61, "c": 6.27}, "sites": [["C", "4c", 0.065, 0.25, 0.1058], ["Br", "4c", 0.2094, 0.25, 0.8631], ["Br", "8d", 0.0946, 0.0831, 0.2756], ["F", "4c", 0.4156, 0.25, 0.4695]], "relaxed_in": "r²SCAN+rVV10", "before_relaxation": {"source": "a calculated one from the Materials Project", "space_group": "Pnma", "cell": {"a": 9.503, "b": 10.229, "c": 6.604}, "sites": [["C", "4c", 0.0782, 0.25, 0.1058], ["Br", "4c", 0.2019, 0.25, 0.8691], ["Br", "8d", 0.1075, 0.0928, 0.2677], ["F", "4c", 0.4427, 0.25, 0.4616]]}}, "notes_on_the_results": {"notes": ["DFT reaches this structure both by itself and after a learned potential has taken the relaxation's first steps. No distortion of lower symmetry was looked for, except any that an order of spins or orbitals brings, so the crystal may be unstable against one.", "The strongest bonds, judged by their lengths, form separate CBr₃F groups, and the shortest contact between those is Br–F at 3.01 Å.", "The formation energy is relative to graphite, solid Br₂ and F₂ molecules.", "No moments survive from a start with parallel spins.", "The band gap is direct, at Γ. The valence bands are as high at a point near k = (0, 0, 0.2), to within 0.01 eV. Here k is in the reciprocal axes of the conventional cell."]}, "run_times": {"relaxation_and_ground_state": ["r²SCAN+rVV10 single point, 2 runs (20 atoms, spin-polarised): 33 s (16 k-points) and 71 s (24 k-points) on 4 vCPUs.", "r²SCAN+rVV10 relaxation, 3 runs (20 atoms): from 12 s (12 k-points, 6 steps) to 24 s (24 k-points, 8 steps) on 4 vCPUs, summing to 52 s.", "r²SCAN+rVV10 relaxation (20 atoms, 72 k-points, 2 steps): 10 s on 16 vCPUs (AMD EPYC).", "r²SCAN+rVV10 single point with band energies, 2 runs (20 atoms, 24 k-points): 6 s (bands at 32 k-points) and 7 s (bands at 57 k-points) on 16 vCPUs (AMD EPYC).", "Together these used 17 vCPU-minutes."]}}